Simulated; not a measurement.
{"material": "Pnma GeSe(100) on P2₁2₁2₁ BaGeO₃(001)", "family": "junctions of semiconductors and insulators", "design": {"substrate": "BaGeO3", "film": "GeSe", "fit": 1}, "method": "One abrupt interface between two stoichiometric slabs in vacuum, at 0 K, with the film strained to the substrate. Indices are on the axes of each space group's standard setting. Each crystal was relaxed beforehand in r²SCAN+rVV10 in VASP. The learned potential PET-MAD ranked its faces and endings, and with D3 chose the arrangement, and but for magnetic metals and some other magnets set the film's thinning and inner displacements and each slab's far face, which DFT holds as they are. r²SCAN+rVV10 in our DFT code (PAW, 480 eV, dipole correction) relaxed up to 6 Å on each side of the interface, and the same atoms of each slab alone, for up to three pairs of endings. The values are those of the pair with the highest work of separation less the cost of its two cuts, which is the potential's less what the bare slabs gain in DFT. Band edges are those of the unstrained bulk crystals in HSE06, plus any spin–orbit shift from r²SCAN in VASP, lined up by the atoms' potentials in each slab's middle, and followed to the interface along any field there.", "check_against_measurements": {"summary": "The valence offsets were compared with published measurements on 103 pairs, whatever face was measured, and the conduction offsets on 40, many of them derived from measured gaps. They were 0.91 and 0.93 eV off (root mean square). Half of the valence offsets were within 0.38 eV, but 19 missed by over 1 eV, and the worst by 3.9 eV. Sorted afterwards, those with a face that is said to be made neutral by a partly filled plane, or with a warning of a field, did no better than predicting no change, and those with a gap of over 6 eV were about 1.2 eV off. The work and the dipole are unchecked. About a fifth of the library was added after this comparison: most of its magnets, ordered alloys and semimetals, every crystal of over 24 atoms, and those with Pr, Nd or a noble gas.", "properties": {"valence offset": {"bar": "missed, with a mean error in a change of 0.92 eV, against a bar of 0.35 and 1.76 for predicting no change", "least_change_taken_as_resolved": "0.95 eV"}, "conduction offset": {"bar": "missed, with a mean error in a change of 0.70 eV, against a bar of 0.35 and 1.42 for predicting no change", "least_change_taken_as_resolved": "0.95 eV"}}}, "warnings": ["Nothing tests whether the two crystals would react, or whether this interface could be grown. Other faces, endings or oxygen contents can give very different values."], "caution": "Some of these results are doubtful; see the notes after them.", "substrate": {"formula": "BaGeO3", "space_group": "P2_12_12_1", "lattice_lengths_A": [4.594, 5.7, 12.793], "face": "(001)", "cells_in_the_ending": 1, "outer_planes_before_relaxing": "O, Ba at 0.5 Å, GeO at 1.2 Å, O at 1.6 Å", "hse06_gap_eV": 5.51, "r2scan_rvv10_gap_without_spin_orbit_coupling_eV": 4.32, "spin_orbit_coupling_included": true, "bare_ionisation_energy_eV": 6.62, "bare_electron_affinity_eV": 1.11}, "film": {"formula": "GeSe", "space_group": "Pnma", "lattice_lengths_A": [10.904, 3.785, 4.571], "face": "(100)", "cells_in_the_ending": 1, "outer_planes_before_relaxing": "GeSe, GeSe at 2.6 Å", "note": "The lattice lengths are the unstrained crystal's, and the bare levels the strained film's.", "hse06_gap_eV": 1.33, "r2scan_rvv10_gap_without_spin_orbit_coupling_eV": 1.04, "spin_orbit_coupling_included": true, "bare_ionisation_energy_eV": 4.97, "bare_electron_affinity_eV": 3.64}, "fit": "3 cells of GeSe(100) on 2 of BaGeO₃(001), with [001] along [100], in 52.4 Å² and 120 atoms; the film is strained by +0.5% and +0.4% in the plane and −0.1% along its normal", "values": {"valence_offset_eV": 3.28, "conduction_offset_eV": -0.89, "work_of_separation_J_per_m2": 0.55, "shortest_distance_across_A": 2.0, "interface_dipole_eV": 1.64, "alignment": "straddling (type I), with the lower conduction edge in GeSe and the higher valence edge in GeSe"}, "standard_errors": {}, "definitions": {"valence_offset_eV": "The film's valence edge less the substrate's.", "conduction_offset_eV": "The film's conduction edge less the substrate's.", "work_of_separation_J_per_m2": "The energy to part the interface into two relaxed slabs, with the film still strained.", "shortest_distance_across_A": "The shortest distance between an atom of the substrate and one of the film.", "interface_dipole_eV": "How far joining raises the film's levels against the substrate's, from where a common vacuum level puts them."}, "search": ["the learned potential PET-MAD, with D3's dispersion, relaxed 32 placings, and has a work of separation of 0.55 J/m² for this one", "BaGeO₃ ends, before relaxing and in one cell of its face, in O, Ba at 0.5 Å, GeO at 1.2 Å, O at 1.6 Å", "GeSe ends, before relaxing and in one cell of its face, in GeSe, GeSe at 2.6 Å"], "other_endings": [], "bonding": "shortest distance across 2.00 Å (Ge–O, the film's atom first); contacts within 1.17 times their covalent radii and 0.7 Å of both atoms' shortest: Ge–O 1.9 per nm² at 2.00 Å, Se–Ba 5.7 per nm² at 3.34–3.70 Å, Ge–Ba 3.8 per nm² at 3.45–3.91 Å", "structure": {"cell_A": [[4.594, 0.0, 0.0], [0.0, 11.4, 0.0], [0.0, 0.0, 57.6]], "symbols": "O Ba O Ge O O Ge O Ba O O Ba O Ge O O Ge O Ba O O Ba O Ge O O Ge O Ba O O Ba O Ge O O Ge O Ba O O Ba O Ge O O Ge O Ba O O Ba O Ge O O Ge O Ba O Ge Se Se Ge Ge Se Se Ge Ge Se Se Ge Ge Se Se Ge Ge Se Se Ge Ge Se Se Ge Ge Se Se Ge Ge Se Se Ge Ge Se Se Ge Ge Se Se Ge Ge Se Se Ge Ge Se Se Ge Ge Se Se Ge Ge Se Se Ge Ge Se Se Ge", "substrate_atoms": 60, "positions_from_the_learned_potential_A": [[1.08, 5.24, 6.65], [3.3, 1.01, 7.06], [1.07, 2.3, 7.58], [0.78, 3.98, 7.77], [3.58, 4.01, 8.11], [1.28, 4.43, 9.47], [3.06, 4.56, 9.74], [3.35, 0.57, 9.82], [1.0, 1.8, 10.54], [3.4, 3.5, 11.04], [1.17, 0.64, 12.91], [3.55, 4.67, 13.39], [1.2, 3.45, 14.04], [1.49, 1.75, 14.19], [3.27, 1.65, 14.51], [0.98, 1.2, 15.84], [3.78, 1.1, 16.15], [3.49, 5.1, 16.3], [1.26, 3.88, 16.96], [3.47, 2.21, 17.43], [1.09, 5.0, 19.4], [3.31, 1.0, 19.75], [1.07, 2.2, 20.52], [0.77, 3.89, 20.67], [3.58, 3.98, 21.0], [1.28, 4.39, 22.33], [3.05, 4.57, 22.61], [3.37, 0.54, 22.67], [1.03, 1.63, 23.27], [3.35, 3.4, 23.87], [1.08, 10.94, 6.65], [3.3, 6.71, 7.06], [1.07, 8.0, 7.58], [0.78, 9.69, 7.77], [3.58, 9.71, 8.11], [1.28, 10.13, 9.47], [3.06, 10.26, 9.74], [3.35, 6.27, 9.82], [1.0, 7.5, 10.54], [3.4, 9.2, 11.04], [1.17, 6.34, 12.91], [3.55, 10.37, 13.39], [1.2, 9.15, 14.04], [1.49, 7.45, 14.19], [3.27, 7.35, 14.51], [0.98, 6.9, 15.84], [3.78, 6.8, 16.15], [3.49, 10.8, 16.3], [1.26, 9.58, 16.96], [3.47, 7.91, 17.43], [1.12, 10.73, 19.31], [3.32, 6.73, 19.8], [1.08, 7.94, 20.51], [0.78, 9.64, 20.59], [3.59, 9.77, 20.84], [1.29, 10.22, 22.22], [3.09, 10.24, 22.51], [3.38, 6.24, 22.74], [1.05, 7.55, 23.42], [3.42, 9.03, 23.66], [1.68, 9.26, 50.95], [4.56, 7.36, 50.73], [2.26, 9.27, 48.48], [3.97, 7.37, 48.26], [0.47, 9.27, 45.46], [2.16, 7.36, 45.18], [4.46, 9.26, 42.96], [2.76, 7.37, 42.69], [1.67, 9.25, 40.0], [4.57, 7.36, 39.73], [2.27, 9.26, 37.51], [3.97, 7.35, 37.24], [0.47, 9.27, 34.56], [2.16, 7.36, 34.28], [4.46, 9.26, 32.06], [2.76, 7.37, 31.79], [1.5, 9.28, 29.0], [4.4, 7.35, 28.78], [2.1, 9.29, 26.52], [3.8, 7.4, 26.36], [1.68, 1.66, 50.95], [4.56, 11.16, 50.73], [2.26, 1.67, 48.48], [3.97, 11.17, 48.26], [0.47, 1.67, 45.46], [2.16, 11.16, 45.18], [4.46, 1.66, 42.96], [2.76, 11.17, 42.69], [1.67, 1.65, 40.0], [4.57, 11.16, 39.73], [2.27, 1.66, 37.51], [3.97, 11.15, 37.24], [0.47, 1.67, 34.56], [2.16, 11.16, 34.28], [4.46, 1.66, 32.06], [2.76, 11.17, 31.79], [1.5, 1.77, 28.99], [4.41, 11.2, 28.74], [2.16, 1.69, 26.44], [3.84, 11.17, 26.28], [1.68, 5.46, 50.95], [4.56, 3.56, 50.73], [2.26, 5.47, 48.48], [3.97, 3.57, 48.26], [0.47, 5.47, 45.46], [2.16, 3.56, 45.18], [4.46, 5.46, 42.96], [2.76, 3.57, 42.69], [1.67, 5.45, 40.0], [4.57, 3.56, 39.73], [2.27, 5.46, 37.51], [3.97, 3.55, 37.24], [0.47, 5.47, 34.56], [2.16, 3.56, 34.28], [4.46, 5.46, 32.06], [2.76, 3.57, 31.79], [1.52, 5.4, 28.91], [4.43, 3.59, 28.8], [2.08, 5.52, 26.31], [3.78, 3.63, 25.79]], "relaxed_positions_A": [[1.08, 5.24, 6.65], [3.3, 1.01, 7.06], [1.07, 2.3, 7.58], [0.78, 3.98, 7.77], [3.58, 4.01, 8.11], [1.28, 4.43, 9.47], [3.06, 4.56, 9.74], [3.35, 0.57, 9.82], [1.0, 1.8, 10.54], [3.4, 3.5, 11.04], [1.17, 0.64, 12.91], [3.55, 4.67, 13.39], [1.2, 3.45, 14.04], [1.49, 1.75, 14.19], [3.27, 1.65, 14.51], [0.98, 1.2, 15.84], [3.78, 1.1, 16.15], [3.49, 5.1, 16.3], [1.26, 3.88, 16.96], [3.47, 2.21, 17.43], [1.08, 5.0, 19.38], [3.3, 1.0, 19.76], [1.06, 2.2, 20.5], [0.76, 3.89, 20.65], [3.57, 3.96, 20.99], [1.27, 4.4, 22.31], [3.04, 4.57, 22.6], [3.36, 0.54, 22.63], [1.02, 1.63, 23.28], [3.34, 3.39, 23.85], [1.08, 10.94, 6.65], [3.3, 6.71, 7.06], [1.07, 8.0, 7.58], [0.78, 9.69, 7.77], [3.58, 9.71, 8.11], [1.28, 10.13, 9.47], [3.06, 10.26, 9.74], [3.35, 6.27, 9.82], [1.0, 7.5, 10.54], [3.4, 9.2, 11.04], [1.17, 6.34, 12.91], [3.55, 10.37, 13.39], [1.2, 9.15, 14.04], [1.49, 7.45, 14.19], [3.27, 7.35, 14.51], [0.98, 6.9, 15.84], [3.78, 6.8, 16.15], [3.49, 10.8, 16.3], [1.26, 9.58, 16.96], [3.47, 7.91, 17.43], [1.11, 10.74, 19.28], [3.31, 6.72, 19.82], [1.07, 7.94, 20.48], [0.77, 9.64, 20.56], [3.58, 9.77, 20.81], [1.29, 10.22, 22.19], [3.09, 10.24, 22.49], [3.38, 6.24, 22.7], [1.05, 7.55, 23.42], [3.42, 9.02, 23.62], [1.6, 9.3, 50.84], [4.48, 7.4, 50.62], [2.17, 9.31, 48.37], [3.88, 7.41, 48.15], [0.38, 9.31, 45.34], [2.08, 7.4, 45.07], [4.37, 9.3, 42.85], [2.67, 7.41, 42.58], [1.59, 9.29, 39.89], [4.48, 7.4, 39.62], [2.19, 9.3, 37.4], [3.88, 7.39, 37.13], [0.38, 9.31, 34.45], [2.08, 7.4, 34.17], [4.37, 9.3, 31.95], [2.67, 7.41, 31.68], [1.5, 9.31, 28.98], [4.4, 7.37, 28.75], [2.11, 9.31, 26.49], [3.81, 7.43, 26.33], [1.6, 1.7, 50.84], [4.48, 11.2, 50.62], [2.17, 1.71, 48.37], [3.88, 11.21, 48.15], [0.38, 1.71, 45.34], [2.08, 11.2, 45.07], [4.37, 1.7, 42.85], [2.67, 11.21, 42.58], [1.59, 1.69, 39.89], [4.48, 11.2, 39.62], [2.19, 1.7, 37.4], [3.88, 11.19, 37.13], [0.38, 1.71, 34.45], [2.08, 11.2, 34.17], [4.37, 1.7, 31.95], [2.67, 11.21, 31.68], [1.48, 1.79, 28.97], [4.4, 11.22, 28.7], [2.16, 1.7, 26.42], [3.85, 11.19, 26.25], [1.6, 5.5, 50.84], [4.48, 3.6, 50.62], [2.17, 5.51, 48.37], [3.88, 3.61, 48.15], [0.38, 5.51, 45.34], [2.08, 3.6, 45.07], [4.37, 5.5, 42.85], [2.67, 3.61, 42.58], [1.59, 5.49, 39.89], [4.48, 3.6, 39.62], [2.19, 5.5, 37.4], [3.88, 3.59, 37.13], [0.38, 5.51, 34.45], [2.08, 3.6, 34.17], [4.37, 5.5, 31.95], [2.67, 3.61, 31.68], [1.51, 5.41, 28.87], [4.4, 3.62, 28.74], [2.09, 5.55, 26.27], [3.78, 3.64, 25.79]], "largest_force_eV_per_A": 0.06}, "notes_on_the_results": {"warnings": ["The calculated cell of GeSe differs in shape from its measured one by over 5%, so the fit and the strains may not be the real crystal's."]}, "run_times": ["structure search with the learned potential PET-MAD and D3 (120 atoms): 151 s on 16 vCPUs (Intel Xeon).", "r²SCAN+rVV10 potentials and edges of a bulk crystal in our DFT code, 2 runs (8 to 20 atoms): 7 to 19 s each on 16 vCPUs (AMD EPYC).", "HSE06 band edges of a bulk crystal in our DFT code (20 atoms): 12 s on 60 vCPUs (AMD EPYC).", "HSE06 band edges of a bulk crystal in our DFT code (8 atoms): 10 s on 16 vCPUs (AMD EPYC).", "r²SCAN+rVV10 relaxation of a slab in our DFT code, 3 runs (60 to 120 atoms): 40 to 633 s each on 16 vCPUs (AMD EPYC, Intel Xeon).", "r²SCAN+rVV10 single point of a slab in our DFT code, 3 runs (60 to 120 atoms): 27 to 182 s each on 16 vCPUs (AMD EPYC, Intel Xeon)."]}